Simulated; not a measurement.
{"series": "Ions by the loss of X from ZnEtX, in the gas", "what_changes": "the ligand X", "about": "These values are gathered from the members' own records, and the series may have further members that aren't given here. A pair of members is compared in the methods that have both. The methods disagree on it if two put it in opposite orders, each by more than any stated margin, and it's otherwise too close to tell if one is within that margin. Signs are counted likewise. A percentage is null where the mean size is within the margin. Agreement between methods doesn't show that they're right.", "quantities": [{"quantity": "the threshold at 0 K of dissociative attachment, with the electron on what is lost, in eV", "methods_and_checks": ["A threshold is the least energy that an electron has to bring for the parts at rest, with no barrier or resonance calculated, and a negative one means that the step gives out energy. Single points in PySCF, in a triple-zeta basis with diffuse functions (quadruple zeta for CCSD(T)), on ωB97X-D3(BJ) structures, with a shared spin–orbit shift and, unless the value is vertical, zero-point energy. A member may never have been made. Each ion has the lowest form that any start reached. Other isomers weren't searched for, and may lie lower. Thresholds of attachment aren't checked against measurements."], "members": [{"member": "e⁻ + ZnCpEt → ZnEt + Cp⁻ (X = Cp)", "ωB97M-V": 1.28, "PBE0-D3(BJ)": 1.2, "r²SCAN-D4": 1.19, "B2GP-PLYP-D3(BJ)": 1.22}, {"member": "e⁻ + ZnHEt → ZnEt + H⁻ (X = H)", "ωB97M-V": 2.58, "PBE0-D3(BJ)": 2.57, "r²SCAN-D4": 2.54, "B2GP-PLYP-D3(BJ)": 2.7, "CCSD(T)": 2.62}, {"member": "e⁻ + ZnMeEt → ZnEt + CH3⁻ (X = Me)", "ωB97M-V": 3.06, "PBE0-D3(BJ)": 3.04, "r²SCAN-D4": 2.99, "B2GP-PLYP-D3(BJ)": 3.06, "CCSD(T)": 3.11}, {"member": "e⁻ + ZnEt2 → ZnEt + C2H5⁻ (X = Et)", "ωB97M-V": 3.05, "PBE0-D3(BJ)": 3.04, "r²SCAN-D4": 2.99, "B2GP-PLYP-D3(BJ)": 3.07, "CCSD(T)": 3.14}, {"member": "e⁻ + ZnEt(nPr) → ZnEt + nPr⁻ (X = nPr, propyl)", "ωB97M-V": 2.93, "PBE0-D3(BJ)": 2.89, "r²SCAN-D4": 2.82, "B2GP-PLYP-D3(BJ)": 2.92, "CCSD(T)": 3.01}, {"member": "e⁻ + ZnEt(iPr) → ZnEt + iPr⁻ (X = iPr, isopropyl)", "ωB97M-V": 2.88, "PBE0-D3(BJ)": 2.83, "r²SCAN-D4": 2.75, "B2GP-PLYP-D3(BJ)": 2.89, "CCSD(T)": 2.99}, {"member": "e⁻ + ZnEt(nBu) → ZnEt + nBu⁻ (X = nBu, butyl)", "ωB97M-V": 2.91, "PBE0-D3(BJ)": 2.89, "r²SCAN-D4": 2.82, "B2GP-PLYP-D3(BJ)": 2.92}, {"member": "e⁻ + ZnEt(iBu) → ZnEt + iBu⁻ (X = iBu, isobutyl)", "ωB97M-V": 2.88, "PBE0-D3(BJ)": 2.85, "r²SCAN-D4": 2.78, "B2GP-PLYP-D3(BJ)": 2.89}, {"member": "e⁻ + ZnEt(tBu) → ZnEt + tBu⁻ (X = tBu, tert-butyl)", "ωB97M-V": 2.62, "PBE0-D3(BJ)": 2.54, "r²SCAN-D4": 2.44, "B2GP-PLYP-D3(BJ)": 2.61}, {"member": "e⁻ + ZnEt(CF3) → ZnEt + CF3⁻ (X = CF3, trifluoromethyl)", "ωB97M-V": 1.4, "PBE0-D3(BJ)": 1.47, "r²SCAN-D4": 1.42, "B2GP-PLYP-D3(BJ)": 1.43}, {"member": "e⁻ + ZnEt(vinyl) → ZnEt + C2H3⁻ (X = vinyl, vinyl)", "ωB97M-V": 2.72, "PBE0-D3(BJ)": 2.74, "r²SCAN-D4": 2.69, "B2GP-PLYP-D3(BJ)": 2.77, "CCSD(T)": 2.85}, {"member": "e⁻ + ZnEtPh → ZnEt + Ph⁻ (X = Ph)", "ωB97M-V": 2.38, "PBE0-D3(BJ)": 2.41, "r²SCAN-D4": 2.36, "B2GP-PLYP-D3(BJ)": 2.45}, {"member": "e⁻ + ZnEt(SiMe3) → ZnEt + SiMe3⁻ (X = SiMe3, trimethylsilyl)", "ωB97M-V": 1.98, "PBE0-D3(BJ)": 1.99, "r²SCAN-D4": 1.95, "B2GP-PLYP-D3(BJ)": 2.02}, {"member": "e⁻ + ZnEtF → ZnEt + F⁻ (X = F)", "ωB97M-V": 2.15, "PBE0-D3(BJ)": 2.09, "r²SCAN-D4": 2.15, "B2GP-PLYP-D3(BJ)": 2.09, "CCSD(T)": 2.24}, {"member": "e⁻ + ZnEtCl → ZnEt + Cl⁻ (X = Cl)", "ωB97M-V": 1.07, "PBE0-D3(BJ)": 1.05, "r²SCAN-D4": 1.04, "B2GP-PLYP-D3(BJ)": 1.06, "CCSD(T)": 1.17}, {"member": "e⁻ + ZnEtBr → ZnEt + Br⁻ (X = Br)", "ωB97M-V": 0.8, "PBE0-D3(BJ)": 0.78, "r²SCAN-D4": 0.75, "B2GP-PLYP-D3(BJ)": 0.8, "CCSD(T)": 0.87}, {"member": "e⁻ + ZnEtI → ZnEt + I⁻ (X = I)", "ωB97M-V": 0.46, "PBE0-D3(BJ)": 0.45, "r²SCAN-D4": 0.41, "B2GP-PLYP-D3(BJ)": 0.5, "CCSD(T)": 0.52}, {"member": "e⁻ + ZnEt(NCO) → ZnEt + NCO⁻ (X = NCO, isocyanato)", "ωB97M-V": 1.07, "PBE0-D3(BJ)": 1.06, "r²SCAN-D4": 1.05, "B2GP-PLYP-D3(BJ)": 1.06, "CCSD(T)": 1.13}, {"member": "e⁻ + ZnEt(NH2) → ZnEt + NH2⁻ (X = NH2, amido)", "ωB97M-V": 2.92, "PBE0-D3(BJ)": 2.88, "r²SCAN-D4": 2.85, "B2GP-PLYP-D3(BJ)": 2.89, "CCSD(T)": 2.96}, {"member": "e⁻ + ZnEt(NHMe) → ZnEt + NHMe⁻ (X = NHMe, methylamido)", "ωB97M-V": 2.79, "PBE0-D3(BJ)": 2.75, "r²SCAN-D4": 2.71, "B2GP-PLYP-D3(BJ)": 2.81, "CCSD(T)": 2.92}, {"member": "e⁻ + ZnEt(NHtBu) → ZnEt + NHtBu⁻ (X = NHtBu, tert-butylamido)", "ωB97M-V": 2.59, "PBE0-D3(BJ)": 2.55, "r²SCAN-D4": 2.48, "B2GP-PLYP-D3(BJ)": 2.6}, {"member": "e⁻ + ZnEt(NMe2) → ZnEt + NMe2⁻ (X = NMe2, dimethylamido)", "ωB97M-V": 2.43, "PBE0-D3(BJ)": 2.34, "r²SCAN-D4": 2.28, "B2GP-PLYP-D3(BJ)": 2.45, "CCSD(T)": 2.62}, {"member": "e⁻ + ZnEt(NEtMe) → ZnEt + NEtMe⁻ (X = NEtMe, ethylmethylamido)", "ωB97M-V": 2.38, "PBE0-D3(BJ)": 2.3, "r²SCAN-D4": 2.24, "B2GP-PLYP-D3(BJ)": 2.39}, {"member": "e⁻ + ZnEt(NEt2) → ZnEt + NEt2⁻ (X = NEt2, diethylamido)", "ωB97M-V": 2.35, "PBE0-D3(BJ)": 2.27, "r²SCAN-D4": 2.22, "B2GP-PLYP-D3(BJ)": 2.37}, {"member": "e⁻ + ZnEt(NiPr2) → ZnEt + NiPr2⁻ (X = NiPr2, diisopropylamido)", "ωB97M-V": 2.33, "PBE0-D3(BJ)": 2.26, "r²SCAN-D4": 2.2, "B2GP-PLYP-D3(BJ)": 2.36}, {"member": "e⁻ + ZnEt(OH) → ZnEt + OH⁻ (X = OH, hydroxo)", "ωB97M-V": 2.61, "PBE0-D3(BJ)": 2.57, "r²SCAN-D4": 2.59, "B2GP-PLYP-D3(BJ)": 2.56, "CCSD(T)": 2.67}, {"member": "e⁻ + ZnEt(OMe) → ZnEt + OCH3⁻ (X = OMe, methoxo)", "ωB97M-V": 2.15, "PBE0-D3(BJ)": 2.06, "r²SCAN-D4": 2.06, "B2GP-PLYP-D3(BJ)": 2.16, "CCSD(T)": 2.29}, {"member": "e⁻ + ZnEt(OEt) → ZnEt + OEt⁻ (X = OEt, ethoxo)", "ωB97M-V": 2.08, "PBE0-D3(BJ)": 1.98, "r²SCAN-D4": 1.97, "B2GP-PLYP-D3(BJ)": 2.07, "CCSD(T)": 2.21}, {"member": "e⁻ + ZnEt(OiPr) → ZnEt + OiPr⁻ (X = OiPr, isopropoxo)", "ωB97M-V": 2.02, "PBE0-D3(BJ)": 1.94, "r²SCAN-D4": 1.92, "B2GP-PLYP-D3(BJ)": 2.03}, {"member": "e⁻ + ZnEt(OtBu) → ZnEt + OtBu⁻ (X = OtBu, tert-butoxo)", "ωB97M-V": 2.01, "PBE0-D3(BJ)": 1.93, "r²SCAN-D4": 1.91, "B2GP-PLYP-D3(BJ)": 2.02}, {"member": "e⁻ + ZnEt(OSiH3) → ZnEt + SiH3O⁻ (X = OSiH3, siloxo)", "ωB97M-V": 1.44, "PBE0-D3(BJ)": 1.37, "r²SCAN-D4": 1.34, "B2GP-PLYP-D3(BJ)": 1.48, "CCSD(T)": 1.57}, {"member": "e⁻ + ZnEt(OSiMe3) → ZnEt + OSiMe3⁻ (X = OSiMe3, trimethylsiloxo)", "ωB97M-V": 1.65, "PBE0-D3(BJ)": 1.62, "r²SCAN-D4": 1.59, "B2GP-PLYP-D3(BJ)": 1.67}, {"member": "e⁻ + ZnEt(SH) → ZnEt + SH⁻ (X = SH, sulfanyl)", "ωB97M-V": 1.41, "PBE0-D3(BJ)": 1.4, "r²SCAN-D4": 1.38, "B2GP-PLYP-D3(BJ)": 1.42, "CCSD(T)": 1.47}, {"member": "e⁻ + ZnEt(SMe) → ZnEt + SMe⁻ (X = SMe, methanethiolato)", "ωB97M-V": 1.53, "PBE0-D3(BJ)": 1.55, "r²SCAN-D4": 1.53, "B2GP-PLYP-D3(BJ)": 1.56, "CCSD(T)": 1.62}], "agreement": {"margin": 0.05, "all methods": {"on_each_member's_sign": {"agree": 34, "disagree": 0}, "on_each_pair's_order": {"agree": 517, "disagree": 1, "too_close_to_tell": 43}}, "PBE0-D3(BJ) against ωB97M-V": {"on_each_member's_sign": {"agree": 34, "disagree": 0}, "on_each_pair's_order": {"agree": 524, "disagree": 0, "too_close_to_tell": 37}, "mean_difference": -0.0368, "mean_absolute_difference_as_percent_of_the_mean_size": 2.1, "mean_absolute_difference_in_changes_between_members_as_percent_of_their_mean_size": 5.7}, "r²SCAN-D4 against ωB97M-V": {"on_each_member's_sign": {"agree": 34, "disagree": 0}, "on_each_pair's_order": {"agree": 523, "disagree": 0, "too_close_to_tell": 38}, "mean_difference": -0.0735, "mean_absolute_difference_as_percent_of_the_mean_size": 3.5, "mean_absolute_difference_in_changes_between_members_as_percent_of_their_mean_size": 7.0}, "B2GP-PLYP-D3(BJ) against ωB97M-V": {"on_each_member's_sign": {"agree": 34, "disagree": 0}, "on_each_pair's_order": {"agree": 523, "disagree": 0, "too_close_to_tell": 38}, "mean_difference": 0.0115, "mean_absolute_difference_as_percent_of_the_mean_size": 1.2, "mean_absolute_difference_in_changes_between_members_as_percent_of_their_mean_size": 4.5}, "CCSD(T) against ωB97M-V": {"on_each_member's_sign": {"agree": 20, "disagree": 0}, "on_each_pair's_order": {"agree": 177, "disagree": 0, "too_close_to_tell": 13}, "mean_difference": 0.0925, "mean_absolute_difference_as_percent_of_the_mean_size": 4.4, "mean_absolute_difference_in_changes_between_members_as_percent_of_their_mean_size": 4.8}}}, {"quantity": "the threshold at 0 K of dissociative ionisation, in eV", "methods_and_checks": ["A threshold is the least energy that an electron has to bring for the parts at rest, with no barrier or resonance calculated, and a negative one means that the step gives out energy. Single points in PySCF, in a triple-zeta basis with diffuse functions (quadruple zeta for CCSD(T)), on ωB97X-D3(BJ) structures, with a shared spin–orbit shift and, unless the value is vertical, zero-point energy. A member may never have been made. Each ion has the lowest form that any start reached. Other isomers weren't searched for, and may lie lower. The check that follows covers only the members that are marked as within it. On 16 measured thresholds of dissociative ionisation (of halomethanes, three hydrides and three carbonyls), ωB97M-V is off by a mean of 0.25 eV (2.1%), which passes the limit of 3% that was set beforehand, as do its trends."], "members": [{"member": "e⁻ + ZnCpEt → ZnEt⁺ + Cp + 2 e⁻ (X = Cp)", "ωB97M-V": 10.04, "PBE0-D3(BJ)": 9.92, "r²SCAN-D4": 9.98, "B2GP-PLYP-D3(BJ)": 9.99}, {"member": "e⁻ + ZnHEt → ZnEt⁺ + H + 2 e⁻ (X = H)", "ωB97M-V": 10.32, "PBE0-D3(BJ)": 10.14, "r²SCAN-D4": 10.31, "B2GP-PLYP-D3(BJ)": 10.14, "CCSD(T)": 10.3}, {"member": "e⁻ + ZnMeEt → ZnEt⁺ + CH3 + 2 e⁻ (X = Me)", "ωB97M-V": 10.09, "PBE0-D3(BJ)": 9.96, "r²SCAN-D4": 9.95, "B2GP-PLYP-D3(BJ)": 9.94, "CCSD(T)": 10.12}, {"member": "e⁻ + ZnEt2 → ZnEt⁺ + C2H5 + 2 e⁻ (X = Et)", "ωB97M-V": 9.78, "PBE0-D3(BJ)": 9.64, "r²SCAN-D4": 9.64, "B2GP-PLYP-D3(BJ)": 9.66, "CCSD(T)": 9.88}, {"member": "e⁻ + ZnEt(nPr) → ZnEt⁺ + nPr + 2 e⁻ (X = nPr, propyl)", "ωB97M-V": 9.83, "PBE0-D3(BJ)": 9.69, "r²SCAN-D4": 9.7, "B2GP-PLYP-D3(BJ)": 9.72, "CCSD(T)": 9.95}, {"member": "e⁻ + ZnEt(iPr) → ZnEt⁺ + iPr + 2 e⁻ (X = iPr, isopropyl)", "ωB97M-V": 9.56, "PBE0-D3(BJ)": 9.41, "r²SCAN-D4": 9.42, "B2GP-PLYP-D3(BJ)": 9.47, "CCSD(T)": 9.72}, {"member": "e⁻ + ZnEt(nBu) → ZnEt⁺ + nBu + 2 e⁻ (X = nBu, butyl)", "ωB97M-V": 9.86, "PBE0-D3(BJ)": 9.71, "r²SCAN-D4": 9.72, "B2GP-PLYP-D3(BJ)": 9.75}, {"member": "e⁻ + ZnEt(iBu) → ZnEt⁺ + iBu + 2 e⁻ (X = iBu, isobutyl)", "ωB97M-V": 9.92, "PBE0-D3(BJ)": 9.77, "r²SCAN-D4": 9.79, "B2GP-PLYP-D3(BJ)": 9.81}, {"member": "e⁻ + ZnEt(tBu) → ZnEt⁺ + tBu + 2 e⁻ (X = tBu, tert-butyl)", "ωB97M-V": 9.46, "PBE0-D3(BJ)": 9.28, "r²SCAN-D4": 9.3, "B2GP-PLYP-D3(BJ)": 9.4}, {"member": "e⁻ + ZnEt(CF3) → ZnEt⁺ + CF3 + 2 e⁻ (X = CF3, trifluoromethyl)", "ωB97M-V": 10.21, "PBE0-D3(BJ)": 9.95, "r²SCAN-D4": 10.02, "B2GP-PLYP-D3(BJ)": 10.02}, {"member": "e⁻ + ZnEt(vinyl) → ZnEt⁺ + C2H3 + 2 e⁻ (X = vinyl, vinyl)", "ωB97M-V": 10.39, "PBE0-D3(BJ)": 10.25, "r²SCAN-D4": 10.25, "B2GP-PLYP-D3(BJ)": 10.31, "CCSD(T)": 10.48}, {"member": "e⁻ + ZnEtPh → ZnEt⁺ + Ph + 2 e⁻ (X = Ph)", "ωB97M-V": 10.48, "PBE0-D3(BJ)": 10.31, "r²SCAN-D4": 10.31, "B2GP-PLYP-D3(BJ)": 10.45}, {"member": "e⁻ + ZnEt(SiMe3) → ZnEt⁺ + SiMe3 + 2 e⁻ (X = SiMe3, trimethylsilyl)", "ωB97M-V": 9.88, "PBE0-D3(BJ)": 9.7, "r²SCAN-D4": 9.73, "B2GP-PLYP-D3(BJ)": 9.72}, {"member": "e⁻ + ZnEtF → ZnEt⁺ + F + 2 e⁻ (X = F)", "ωB97M-V": 12.46, "PBE0-D3(BJ)": 12.29, "r²SCAN-D4": 12.53, "B2GP-PLYP-D3(BJ)": 12.38, "CCSD(T)": 12.54}, {"member": "e⁻ + ZnEtCl → ZnEt⁺ + Cl + 2 e⁻ (X = Cl)", "ωB97M-V": 11.64, "PBE0-D3(BJ)": 11.55, "r²SCAN-D4": 11.7, "B2GP-PLYP-D3(BJ)": 11.5, "CCSD(T)": 11.66}, {"member": "e⁻ + ZnEtBr → ZnEt⁺ + Br + 2 e⁻ (X = Br)", "ωB97M-V": 11.01, "PBE0-D3(BJ)": 11.03, "r²SCAN-D4": 11.17, "B2GP-PLYP-D3(BJ)": 10.97, "CCSD(T)": 11.1}, {"member": "e⁻ + ZnEtI → ZnEt⁺ + I + 2 e⁻ (X = I)", "ωB97M-V": 10.36, "PBE0-D3(BJ)": 10.4, "r²SCAN-D4": 10.5, "B2GP-PLYP-D3(BJ)": 10.34, "CCSD(T)": 10.42}, {"member": "e⁻ + ZnEt(NCO) → ZnEt⁺ + NCO + 2 e⁻ (X = NCO, isocyanato)", "ωB97M-V": 11.53, "PBE0-D3(BJ)": 11.45, "r²SCAN-D4": 11.5, "B2GP-PLYP-D3(BJ)": 11.59, "CCSD(T)": 11.68}, {"member": "e⁻ + ZnEt(NH2) → ZnEt⁺ + NH2 + 2 e⁻ (X = NH2, amido)", "ωB97M-V": 10.57, "PBE0-D3(BJ)": 10.41, "r²SCAN-D4": 10.48, "B2GP-PLYP-D3(BJ)": 10.47, "CCSD(T)": 10.65}, {"member": "e⁻ + ZnEt(NHMe) → ZnEt⁺ + NHMe + 2 e⁻ (X = NHMe, methylamido)", "ωB97M-V": 10.16, "PBE0-D3(BJ)": 10.0, "r²SCAN-D4": 10.05, "B2GP-PLYP-D3(BJ)": 10.1, "CCSD(T)": 10.32}, {"member": "e⁻ + ZnEt(NHtBu) → ZnEt⁺ + NHtBu + 2 e⁻ (X = NHtBu, tert-butylamido)", "ωB97M-V": 10.31, "PBE0-D3(BJ)": 10.14, "r²SCAN-D4": 10.21, "B2GP-PLYP-D3(BJ)": 10.26}, {"member": "e⁻ + ZnEt(NMe2) → ZnEt⁺ + NMe2 + 2 e⁻ (X = NMe2, dimethylamido)", "ωB97M-V": 9.87, "PBE0-D3(BJ)": 9.73, "r²SCAN-D4": 9.78, "B2GP-PLYP-D3(BJ)": 9.85, "CCSD(T)": 10.09}, {"member": "e⁻ + ZnEt(NEtMe) → ZnEt⁺ + NEtMe + 2 e⁻ (X = NEtMe, ethylmethylamido)", "ωB97M-V": 9.92, "PBE0-D3(BJ)": 9.77, "r²SCAN-D4": 9.84, "B2GP-PLYP-D3(BJ)": 9.9}, {"member": "e⁻ + ZnEt(NEt2) → ZnEt⁺ + NEt2 + 2 e⁻ (X = NEt2, diethylamido)", "ωB97M-V": 9.99, "PBE0-D3(BJ)": 9.84, "r²SCAN-D4": 9.91, "B2GP-PLYP-D3(BJ)": 9.97}, {"member": "e⁻ + ZnEt(NiPr2) → ZnEt⁺ + NiPr2 + 2 e⁻ (X = NiPr2, diisopropylamido)", "ωB97M-V": 10.04, "PBE0-D3(BJ)": 9.88, "r²SCAN-D4": 9.95, "B2GP-PLYP-D3(BJ)": 10.02}, {"member": "e⁻ + ZnEt(OH) → ZnEt⁺ + OH + 2 e⁻ (X = OH, hydroxo)", "ωB97M-V": 11.29, "PBE0-D3(BJ)": 11.14, "r²SCAN-D4": 11.3, "B2GP-PLYP-D3(BJ)": 11.23, "CCSD(T)": 11.41}, {"member": "e⁻ + ZnEt(OMe) → ZnEt⁺ + OCH3 + 2 e⁻ (X = OMe, methoxo)", "ωB97M-V": 10.59, "PBE0-D3(BJ)": 10.42, "r²SCAN-D4": 10.54, "B2GP-PLYP-D3(BJ)": 10.6, "CCSD(T)": 10.79}, {"member": "e⁻ + ZnEt(OEt) → ZnEt⁺ + OEt + 2 e⁻ (X = OEt, ethoxo)", "note": "OEt keeps 1 imaginary mode, of up to 64i cm⁻¹, which pushing the atoms that way didn't remove.", "ωB97M-V": 10.6, "PBE0-D3(BJ)": 10.42, "r²SCAN-D4": 10.56, "B2GP-PLYP-D3(BJ)": 10.61, "CCSD(T)": 10.83}, {"member": "e⁻ + ZnEt(OiPr) → ZnEt⁺ + OiPr + 2 e⁻ (X = OiPr, isopropoxo)", "ωB97M-V": 10.72, "PBE0-D3(BJ)": 10.55, "r²SCAN-D4": 10.68, "B2GP-PLYP-D3(BJ)": 10.74}, {"member": "e⁻ + ZnEt(OtBu) → ZnEt⁺ + OtBu + 2 e⁻ (X = OtBu, tert-butoxo)", "ωB97M-V": 10.76, "PBE0-D3(BJ)": 10.58, "r²SCAN-D4": 10.71, "B2GP-PLYP-D3(BJ)": 10.78}, {"member": "e⁻ + ZnEt(OSiH3) → ZnEt⁺ + SiH3O + 2 e⁻ (X = OSiH3, siloxo)", "ωB97M-V": 11.58, "PBE0-D3(BJ)": 11.41, "r²SCAN-D4": 11.52, "B2GP-PLYP-D3(BJ)": 11.62, "CCSD(T)": 11.8}, {"member": "e⁻ + ZnEt(OSiMe3) → ZnEt⁺ + OSiMe3 + 2 e⁻ (X = OSiMe3, trimethylsiloxo)", "ωB97M-V": 11.52, "PBE0-D3(BJ)": 11.34, "r²SCAN-D4": 11.46, "B2GP-PLYP-D3(BJ)": 11.57}, {"member": "e⁻ + ZnEt(SH) → ZnEt⁺ + SH + 2 e⁻ (X = SH, sulfanyl)", "ωB97M-V": 10.65, "PBE0-D3(BJ)": 10.58, "r²SCAN-D4": 10.68, "B2GP-PLYP-D3(BJ)": 10.53, "CCSD(T)": 10.68}, {"member": "e⁻ + ZnEt(SMe) → ZnEt⁺ + SMe + 2 e⁻ (X = SMe, methanethiolato)", "ωB97M-V": 10.3, "PBE0-D3(BJ)": 10.23, "r²SCAN-D4": 10.32, "B2GP-PLYP-D3(BJ)": 10.21, "CCSD(T)": 10.39}], "agreement": {"margin": 0.05, "all methods": {"on_each_member's_sign": {"agree": 34, "disagree": 0}, "on_each_pair's_order": {"agree": 502, "disagree": 11, "too_close_to_tell": 48}}, "PBE0-D3(BJ) against ωB97M-V": {"on_each_member's_sign": {"agree": 34, "disagree": 0}, "on_each_pair's_order": {"agree": 520, "disagree": 1, "too_close_to_tell": 40}, "mean_difference": -0.141, "mean_absolute_difference_as_percent_of_the_mean_size": 1.4, "mean_absolute_difference_in_changes_between_members_as_percent_of_their_mean_size": 7.3}, "r²SCAN-D4 against ωB97M-V": {"on_each_member's_sign": {"agree": 34, "disagree": 0}, "on_each_pair's_order": {"agree": 518, "disagree": 3, "too_close_to_tell": 40}, "mean_difference": -0.0641, "mean_absolute_difference_as_percent_of_the_mean_size": 0.9, "mean_absolute_difference_in_changes_between_members_as_percent_of_their_mean_size": 12.6}, "B2GP-PLYP-D3(BJ) against ωB97M-V": {"on_each_member's_sign": {"agree": 34, "disagree": 0}, "on_each_pair's_order": {"agree": 517, "disagree": 4, "too_close_to_tell": 40}, "mean_difference": -0.0609, "mean_absolute_difference_as_percent_of_the_mean_size": 0.7, "mean_absolute_difference_in_changes_between_members_as_percent_of_their_mean_size": 10.2}, "CCSD(T) against ωB97M-V": {"on_each_member's_sign": {"agree": 20, "disagree": 0}, "on_each_pair's_order": {"agree": 173, "disagree": 2, "too_close_to_tell": 15}, "mean_difference": 0.112, "mean_absolute_difference_as_percent_of_the_mean_size": 1.1, "mean_absolute_difference_in_changes_between_members_as_percent_of_their_mean_size": 9.8}}}, {"quantity": "the threshold at 0 K of dissociative attachment, with the electron on what remains, in eV", "methods_and_checks": ["A threshold is the least energy that an electron has to bring for the parts at rest, with no barrier or resonance calculated, and a negative one means that the step gives out energy. Single points in PySCF, in a triple-zeta basis with diffuse functions (quadruple zeta for CCSD(T)), on ωB97X-D3(BJ) structures, with a shared spin–orbit shift and, unless the value is vertical, zero-point energy. A member may never have been made. Each ion has the lowest form that any start reached. Other isomers weren't searched for, and may lie lower. Thresholds of attachment aren't checked against measurements."], "members": [{"member": "e⁻ + ZnCpEt → ZnEt⁻ + Cp (X = Cp)", "ωB97M-V": 2.28, "PBE0-D3(BJ)": 2.23, "r²SCAN-D4": 2.2, "B2GP-PLYP-D3(BJ)": 2.33}, {"member": "e⁻ + ZnHEt → ZnEt⁻ + H (X = H)", "ωB97M-V": 2.56, "PBE0-D3(BJ)": 2.45, "r²SCAN-D4": 2.54, "B2GP-PLYP-D3(BJ)": 2.48, "CCSD(T)": 2.52}, {"member": "e⁻ + ZnMeEt → ZnEt⁻ + CH3 (X = Me)", "ωB97M-V": 2.34, "PBE0-D3(BJ)": 2.27, "r²SCAN-D4": 2.18, "B2GP-PLYP-D3(BJ)": 2.29, "CCSD(T)": 2.34}, {"member": "e⁻ + ZnEt2 → ZnEt⁻ + C2H5 (X = Et)", "ωB97M-V": 2.03, "PBE0-D3(BJ)": 1.95, "r²SCAN-D4": 1.87, "B2GP-PLYP-D3(BJ)": 2.0, "CCSD(T)": 2.1}, {"member": "e⁻ + ZnEt(nPr) → ZnEt⁻ + nPr (X = nPr, propyl)", "ωB97M-V": 2.08, "PBE0-D3(BJ)": 2.0, "r²SCAN-D4": 1.93, "B2GP-PLYP-D3(BJ)": 2.06, "CCSD(T)": 2.17}, {"member": "e⁻ + ZnEt(iPr) → ZnEt⁻ + iPr (X = iPr, isopropyl)", "ωB97M-V": 1.81, "PBE0-D3(BJ)": 1.72, "r²SCAN-D4": 1.65, "B2GP-PLYP-D3(BJ)": 1.82, "CCSD(T)": 1.94}, {"member": "e⁻ + ZnEt(nBu) → ZnEt⁻ + nBu (X = nBu, butyl)", "ωB97M-V": 2.1, "PBE0-D3(BJ)": 2.02, "r²SCAN-D4": 1.95, "B2GP-PLYP-D3(BJ)": 2.09}, {"member": "e⁻ + ZnEt(iBu) → ZnEt⁻ + iBu (X = iBu, isobutyl)", "ωB97M-V": 2.17, "PBE0-D3(BJ)": 2.08, "r²SCAN-D4": 2.01, "B2GP-PLYP-D3(BJ)": 2.16}, {"member": "e⁻ + ZnEt(tBu) → ZnEt⁻ + tBu (X = tBu, tert-butyl)", "ωB97M-V": 1.7, "PBE0-D3(BJ)": 1.59, "r²SCAN-D4": 1.53, "B2GP-PLYP-D3(BJ)": 1.74}, {"member": "e⁻ + ZnEt(CF3) → ZnEt⁻ + CF3 (X = CF3, trifluoromethyl)", "ωB97M-V": 2.46, "PBE0-D3(BJ)": 2.26, "r²SCAN-D4": 2.24, "B2GP-PLYP-D3(BJ)": 2.36}, {"member": "e⁻ + ZnEt(vinyl) → ZnEt⁻ + C2H3 (X = vinyl, vinyl)", "ωB97M-V": 2.64, "PBE0-D3(BJ)": 2.56, "r²SCAN-D4": 2.48, "B2GP-PLYP-D3(BJ)": 2.65, "CCSD(T)": 2.7}, {"member": "e⁻ + ZnEtPh → ZnEt⁻ + Ph (X = Ph)", "ωB97M-V": 2.72, "PBE0-D3(BJ)": 2.62, "r²SCAN-D4": 2.54, "B2GP-PLYP-D3(BJ)": 2.79}, {"member": "e⁻ + ZnEt(SiMe3) → ZnEt⁻ + SiMe3 (X = SiMe3, trimethylsilyl)", "ωB97M-V": 2.12, "PBE0-D3(BJ)": 2.01, "r²SCAN-D4": 1.96, "B2GP-PLYP-D3(BJ)": 2.07}, {"member": "e⁻ + ZnEtF → ZnEt⁻ + F (X = F)", "ωB97M-V": 4.7, "PBE0-D3(BJ)": 4.6, "r²SCAN-D4": 4.76, "B2GP-PLYP-D3(BJ)": 4.72, "CCSD(T)": 4.76}, {"member": "e⁻ + ZnEtCl → ZnEt⁻ + Cl (X = Cl)", "ωB97M-V": 3.88, "PBE0-D3(BJ)": 3.87, "r²SCAN-D4": 3.93, "B2GP-PLYP-D3(BJ)": 3.85, "CCSD(T)": 3.88}, {"member": "e⁻ + ZnEtBr → ZnEt⁻ + Br (X = Br)", "ωB97M-V": 3.25, "PBE0-D3(BJ)": 3.34, "r²SCAN-D4": 3.4, "B2GP-PLYP-D3(BJ)": 3.32, "CCSD(T)": 3.31}, {"member": "e⁻ + ZnEtI → ZnEt⁻ + I (X = I)", "ωB97M-V": 2.6, "PBE0-D3(BJ)": 2.72, "r²SCAN-D4": 2.73, "B2GP-PLYP-D3(BJ)": 2.69, "CCSD(T)": 2.64}, {"member": "e⁻ + ZnEt(NCO) → ZnEt⁻ + NCO (X = NCO, isocyanato)", "ωB97M-V": 3.77, "PBE0-D3(BJ)": 3.77, "r²SCAN-D4": 3.72, "B2GP-PLYP-D3(BJ)": 3.94, "CCSD(T)": 3.89}, {"member": "e⁻ + ZnEt(NH2) → ZnEt⁻ + NH2 (X = NH2, amido)", "ωB97M-V": 2.81, "PBE0-D3(BJ)": 2.72, "r²SCAN-D4": 2.7, "B2GP-PLYP-D3(BJ)": 2.81, "CCSD(T)": 2.87}, {"member": "e⁻ + ZnEt(NHMe) → ZnEt⁻ + NHMe (X = NHMe, methylamido)", "ωB97M-V": 2.4, "PBE0-D3(BJ)": 2.31, "r²SCAN-D4": 2.28, "B2GP-PLYP-D3(BJ)": 2.45, "CCSD(T)": 2.53}, {"member": "e⁻ + ZnEt(NHtBu) → ZnEt⁻ + NHtBu (X = NHtBu, tert-butylamido)", "ωB97M-V": 2.55, "PBE0-D3(BJ)": 2.45, "r²SCAN-D4": 2.43, "B2GP-PLYP-D3(BJ)": 2.61}, {"member": "e⁻ + ZnEt(NMe2) → ZnEt⁻ + NMe2 (X = NMe2, dimethylamido)", "ωB97M-V": 2.12, "PBE0-D3(BJ)": 2.04, "r²SCAN-D4": 2.0, "B2GP-PLYP-D3(BJ)": 2.2, "CCSD(T)": 2.31}, {"member": "e⁻ + ZnEt(NEtMe) → ZnEt⁻ + NEtMe (X = NEtMe, ethylmethylamido)", "ωB97M-V": 2.17, "PBE0-D3(BJ)": 2.09, "r²SCAN-D4": 2.07, "B2GP-PLYP-D3(BJ)": 2.24}, {"member": "e⁻ + ZnEt(NEt2) → ZnEt⁻ + NEt2 (X = NEt2, diethylamido)", "ωB97M-V": 2.23, "PBE0-D3(BJ)": 2.15, "r²SCAN-D4": 2.14, "B2GP-PLYP-D3(BJ)": 2.31}, {"member": "e⁻ + ZnEt(NiPr2) → ZnEt⁻ + NiPr2 (X = NiPr2, diisopropylamido)", "ωB97M-V": 2.29, "PBE0-D3(BJ)": 2.2, "r²SCAN-D4": 2.18, "B2GP-PLYP-D3(BJ)": 2.37}, {"member": "e⁻ + ZnEt(OH) → ZnEt⁻ + OH (X = OH, hydroxo)", "ωB97M-V": 3.54, "PBE0-D3(BJ)": 3.45, "r²SCAN-D4": 3.52, "B2GP-PLYP-D3(BJ)": 3.58, "CCSD(T)": 3.63}, {"member": "e⁻ + ZnEt(OMe) → ZnEt⁻ + OCH3 (X = OMe, methoxo)", "ωB97M-V": 2.83, "PBE0-D3(BJ)": 2.73, "r²SCAN-D4": 2.76, "B2GP-PLYP-D3(BJ)": 2.94, "CCSD(T)": 3.01}, {"member": "e⁻ + ZnEt(OEt) → ZnEt⁻ + OEt (X = OEt, ethoxo)", "note": "OEt keeps 1 imaginary mode, of up to 64i cm⁻¹, which pushing the atoms that way didn't remove.", "ωB97M-V": 2.84, "PBE0-D3(BJ)": 2.74, "r²SCAN-D4": 2.79, "B2GP-PLYP-D3(BJ)": 2.96, "CCSD(T)": 3.05}, {"member": "e⁻ + ZnEt(OiPr) → ZnEt⁻ + OiPr (X = OiPr, isopropoxo)", "ωB97M-V": 2.97, "PBE0-D3(BJ)": 2.86, "r²SCAN-D4": 2.91, "B2GP-PLYP-D3(BJ)": 3.08}, {"member": "e⁻ + ZnEt(OtBu) → ZnEt⁻ + OtBu (X = OtBu, tert-butoxo)", "ωB97M-V": 3.0, "PBE0-D3(BJ)": 2.89, "r²SCAN-D4": 2.94, "B2GP-PLYP-D3(BJ)": 3.13}, {"member": "e⁻ + ZnEt(OSiH3) → ZnEt⁻ + SiH3O (X = OSiH3, siloxo)", "ωB97M-V": 3.82, "PBE0-D3(BJ)": 3.72, "r²SCAN-D4": 3.75, "B2GP-PLYP-D3(BJ)": 3.97, "CCSD(T)": 4.02}, {"member": "e⁻ + ZnEt(OSiMe3) → ZnEt⁻ + OSiMe3 (X = OSiMe3, trimethylsiloxo)", "ωB97M-V": 3.76, "PBE0-D3(BJ)": 3.65, "r²SCAN-D4": 3.68, "B2GP-PLYP-D3(BJ)": 3.91}, {"member": "e⁻ + ZnEt(SH) → ZnEt⁻ + SH (X = SH, sulfanyl)", "ωB97M-V": 2.89, "PBE0-D3(BJ)": 2.89, "r²SCAN-D4": 2.9, "B2GP-PLYP-D3(BJ)": 2.88, "CCSD(T)": 2.9}, {"member": "e⁻ + ZnEt(SMe) → ZnEt⁻ + SMe (X = SMe, methanethiolato)", "ωB97M-V": 2.55, "PBE0-D3(BJ)": 2.54, "r²SCAN-D4": 2.55, "B2GP-PLYP-D3(BJ)": 2.56, "CCSD(T)": 2.6}], "agreement": {"margin": 0.05, "all methods": {"on_each_member's_sign": {"agree": 34, "disagree": 0}, "on_each_pair's_order": {"agree": 503, "disagree": 12, "too_close_to_tell": 46}}, "PBE0-D3(BJ) against ωB97M-V": {"on_each_member's_sign": {"agree": 34, "disagree": 0}, "on_each_pair's_order": {"agree": 519, "disagree": 1, "too_close_to_tell": 41}, "mean_difference": -0.0732, "mean_absolute_difference_as_percent_of_the_mean_size": 3.2, "mean_absolute_difference_in_changes_between_members_as_percent_of_their_mean_size": 7.4}, "r²SCAN-D4 against ωB97M-V": {"on_each_member's_sign": {"agree": 34, "disagree": 0}, "on_each_pair's_order": {"agree": 517, "disagree": 3, "too_close_to_tell": 41}, "mean_difference": -0.0812, "mean_absolute_difference_as_percent_of_the_mean_size": 3.9, "mean_absolute_difference_in_changes_between_members_as_percent_of_their_mean_size": 12.9}, "B2GP-PLYP-D3(BJ) against ωB97M-V": {"on_each_member's_sign": {"agree": 34, "disagree": 0}, "on_each_pair's_order": {"agree": 518, "disagree": 5, "too_close_to_tell": 38}, "mean_difference": 0.0406, "mean_absolute_difference_as_percent_of_the_mean_size": 2.3, "mean_absolute_difference_in_changes_between_members_as_percent_of_their_mean_size": 10.5}, "CCSD(T) against ωB97M-V": {"on_each_member's_sign": {"agree": 20, "disagree": 0}, "on_each_pair's_order": {"agree": 173, "disagree": 2, "too_close_to_tell": 15}, "mean_difference": 0.0855, "mean_absolute_difference_as_percent_of_the_mean_size": 3.1, "mean_absolute_difference_in_changes_between_members_as_percent_of_their_mean_size": 9.8}}}]}